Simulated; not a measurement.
{"formula": "Rb2Rh(NO3)5·H2O", "space_group": "P-1", "property": "electric field gradients and quadrupole couplings", "method": {"name": "r²SCAN", "program": "dft", "known_error": "In our tests on 74 crystals, 83 quadrupole couplings of various elements lay typically 10% from the measured ones, and within 25% four times in five, though small ones can be far off."}, "notes": ["The gradients are for atoms at rest. Vzz is the tensor's principal value of largest size. A coupling is the size of eQVzz/h, for the isotope's tabulated quadrupole moment Q (Stone, IAEA, INDC(NDS)-0833, 2021). A site's number counts its element's sites in the structure's order.", "Our tests had no ²H, and no ¹⁴N in a molecule. Where water or a CH₃, NH₃ or NH₄ group turns, a measured coupling is an average, and can be far smaller.", "The remaining notes are on the crystal's structure and ground state.", "In our tests on compounds of Rh, Ir, Pd, Pt or Au with oxygen or a halogen, the gap in r²SCAN was typically 30 to 50% narrower than HSE06's, which may itself be too wide."], "caution": "Some of these results are doubtful; see the notes after them.", "structure": {"cell": {"a": 7.293, "b": 8.622, "c": 11.991, "alpha": 80.48, "beta": 72.89, "gamma": 74.61}, "sites": [["Rb", "2i", 0.0185, 0.1844, 0.3068], ["Rb", "2i", 0.4593, 0.2762, 0.9041], ["Rh", "1a", 0, 0, 0], ["Rh", "1h", 0.5, 0.5, 0.5], ["N", "2i", 0.0112, 0.1944, 0.7709], ["N", "2i", 0.125, 0.6598, 0.9431], ["N", "2i", 0.313, 0.4476, 0.3245], ["N", "2i", 0.3677, 0.8496, 0.4373], ["N", "2i", 0.4056, 0.9075, 0.8461], ["H", "2i", 0.1849, 0.4208, 0.5454], ["H", "2i", 0.2339, 0.3809, 0.6674], ["O", "2i", 0.0154, 0.2077, 0.0525], ["O", "2i", 0.0346, 0.7742, 0.3223], ["O", "2i", 0.0732, 0.91, 0.1531], ["O", "2i", 0.1173, 0.5586, 0.8843], ["O", "2i", 0.1281, 0.2543, 0.7957], ["O", "2i", 0.2069, 0.3782, 0.4072], ["O", "2i", 0.2316, 0.4641, 0.6004], ["O", "2i", 0.25, 0.9776, 0.4627], ["O", "2i", 0.2518, 0.6428, 0.9948], ["O", "2i", 0.2952, 0.9757, 0.9423], ["O", "2i", 0.303, 0.461, 0.2235], ["O", "2i", 0.3302, 0.8748, 0.7775], ["O", "2i", 0.3628, 0.7323, 0.5233], ["O", "2i", 0.4165, 0.1174, 0.1649], ["O", "2i", 0.4425, 0.5132, 0.343], ["O", "2i", 0.4849, 0.8256, 0.3418]], "relaxed_in": "r²SCAN", "starting_structure": "a calculated one from the Materials Cloud three-dimensional crystals database, as copied in the data set Massive Atomic Diversity"}, "values": {"sites": {"Rb1": {"Vzz_1e21_V_per_m2": -2.15, "asymmetry": 0.98, "isotope": "87Rb", "quadrupole_coupling_size_MHz": 6.94, "highest_NQR_line_MHz": 3.99}, "Rb2": {"Vzz_1e21_V_per_m2": 2.46, "asymmetry": 0.38, "isotope": "87Rb", "quadrupole_coupling_size_MHz": 7.94, "highest_NQR_line_MHz": 4.06}, "Rh1": {"Vzz_1e21_V_per_m2": 2.53, "asymmetry": 0.68}, "Rh2": {"Vzz_1e21_V_per_m2": -4.53, "asymmetry": 0.42}, "N1": {"Vzz_1e21_V_per_m2": 1.27, "asymmetry": 0.42, "Vzz_axis": "towards a neighbouring O", "isotope": "14N", "quadrupole_coupling_size_MHz": 0.626, "highest_NQR_line_MHz": 0.536}, "N2": {"Vzz_1e21_V_per_m2": 1.31, "asymmetry": 0.28, "Vzz_axis": "towards a neighbouring O", "isotope": "14N", "quadrupole_coupling_size_MHz": 0.645, "highest_NQR_line_MHz": 0.529}, "N3": {"Vzz_1e21_V_per_m2": 1.5, "asymmetry": 0.28, "Vzz_axis": "towards a neighbouring O", "isotope": "14N", "quadrupole_coupling_size_MHz": 0.739, "highest_NQR_line_MHz": 0.606}, "N4": {"Vzz_1e21_V_per_m2": 1.35, "asymmetry": 0.19, "Vzz_axis": "towards a neighbouring O", "isotope": "14N", "quadrupole_coupling_size_MHz": 0.666, "highest_NQR_line_MHz": 0.531}, "N5": {"Vzz_1e21_V_per_m2": 1.36, "asymmetry": 0.32, "Vzz_axis": "towards a neighbouring O", "isotope": "14N", "quadrupole_coupling_size_MHz": 0.67, "highest_NQR_line_MHz": 0.556}, "H1": {"Vzz_1e21_V_per_m2": 3.23, "asymmetry": 0.11, "isotope": "2H", "quadrupole_coupling_size_MHz": 0.223, "highest_NQR_line_MHz": 0.173}, "H2": {"Vzz_1e21_V_per_m2": 3.29, "asymmetry": 0.12, "isotope": "2H", "quadrupole_coupling_size_MHz": 0.228, "highest_NQR_line_MHz": 0.177}, "O1": {"Vzz_1e21_V_per_m2": 21.7, "asymmetry": 0.22, "isotope": "17O", "quadrupole_coupling_size_MHz": 13.4, "highest_NQR_line_MHz": 3.99}, "O2": {"Vzz_1e21_V_per_m2": 20.6, "asymmetry": 0.96, "isotope": "17O", "quadrupole_coupling_size_MHz": 12.8, "highest_NQR_line_MHz": 3.4}, "O3": {"Vzz_1e21_V_per_m2": 21.7, "asymmetry": 0.1, "isotope": "17O", "quadrupole_coupling_size_MHz": 13.4, "highest_NQR_line_MHz": 4.02}, "O4": {"Vzz_1e21_V_per_m2": 20.7, "asymmetry": 0.93, "isotope": "17O", "quadrupole_coupling_size_MHz": 12.8, "highest_NQR_line_MHz": 3.44}, "O5": {"Vzz_1e21_V_per_m2": 20.7, "asymmetry": 0.87, "isotope": "17O", "quadrupole_coupling_size_MHz": 12.8, "highest_NQR_line_MHz": 3.45}, "O6": {"Vzz_1e21_V_per_m2": 21.3, "asymmetry": 0.8, "isotope": "17O", "quadrupole_coupling_size_MHz": 13.2, "highest_NQR_line_MHz": 3.6}, "O7": {"Vzz_1e21_V_per_m2": -11.7, "asymmetry": 0.5, "isotope": "17O", "quadrupole_coupling_size_MHz": 7.25, "highest_NQR_line_MHz": 2.08}, "O8": {"Vzz_1e21_V_per_m2": 20.5, "asymmetry": 0.96, "isotope": "17O", "quadrupole_coupling_size_MHz": 12.7, "highest_NQR_line_MHz": 3.39}, "O9": {"Vzz_1e21_V_per_m2": -20.5, "asymmetry": 1.0, "isotope": "17O", "quadrupole_coupling_size_MHz": 12.7, "highest_NQR_line_MHz": 3.35}, "O10": {"Vzz_1e21_V_per_m2": 21.7, "asymmetry": 0.14, "isotope": "17O", "quadrupole_coupling_size_MHz": 13.4, "highest_NQR_line_MHz": 4.02}, "O11": {"Vzz_1e21_V_per_m2": -20.2, "asymmetry": 0.98, "isotope": "17O", "quadrupole_coupling_size_MHz": 12.5, "highest_NQR_line_MHz": 3.32}, "O12": {"Vzz_1e21_V_per_m2": -21.0, "asymmetry": 0.93, "isotope": "17O", "quadrupole_coupling_size_MHz": 13.0, "highest_NQR_line_MHz": 3.47}, "O13": {"Vzz_1e21_V_per_m2": 21.7, "asymmetry": 0.15, "isotope": "17O", "quadrupole_coupling_size_MHz": 13.4, "highest_NQR_line_MHz": 4.01}, "O14": {"Vzz_1e21_V_per_m2": 20.7, "asymmetry": 0.95, "isotope": "17O", "quadrupole_coupling_size_MHz": 12.8, "highest_NQR_line_MHz": 3.42}, "O15": {"Vzz_1e21_V_per_m2": 21.7, "asymmetry": 0.02, "isotope": "17O", "quadrupole_coupling_size_MHz": 13.5, "highest_NQR_line_MHz": 4.04}, "O16": {"Vzz_1e21_V_per_m2": -20.6, "asymmetry": 0.98, "isotope": "17O", "quadrupole_coupling_size_MHz": 12.8, "highest_NQR_line_MHz": 3.39}}}, "ground_state": {"method": "r²SCAN", "program": "dft", "energy_above_hull_meV_per_atom": 0, "magnetic_order": "none"}, "notes_on_the_results": {"notes": ["By Löwdin's projections, N3's p orbital along the axis of Vzz holds 0.98 electrons, and the two across it 1.07 each on average; N4's p orbital along the axis of Vzz holds 0.98 electrons, and the two across it 1.07 each on average; N5's p orbital along the axis of Vzz holds 0.98 electrons, and the two across it 1.07 each on average. These counts move charge from anions to cations, so they compare only between sites with like neighbours, and to about 0.03 electron. In our tests an imbalance of under 0.2 electron followed the gradient poorly.", "Where the asymmetry is near 1, Vzz's sign and axis say little."]}, "run_times": {"this_property": ["r²SCAN single point with electric field gradients (52 atoms, 60 k-points): 29 s on 16 vCPUs (AMD EPYC).", "r²SCAN single point (52 atoms, 60 k-points): 57 s on 16 vCPUs (AMD EPYC).", "Together these used 23 vCPU-minutes."]}}